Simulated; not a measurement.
{"formula": "NbVO5", "space_group": "P4/nmm", "property": "relaxed structure and formation energy", "method": {"name": "r²SCAN", "program": "dft", "known_error": "On oxides and halides in our tests, it missed measured formation enthalpies by 0.07 eV per atom and volumes by 1% on average. Its competing phases and elements may have used any of our builds. Put on one zero, their energies agreed within 0.13 meV per atom in nine of ten, but about one magnetic run in fifty ended in another state."}, "notes": ["A learned potential took the relaxation's first steps, and DFT finished it. No distortion of lower symmetry was looked for, except any that an order of spins or orbitals brings, so the crystal may be unstable against one.", "The hull is built from a list of measured and predicted phases of these elements, in the same method. Most of those were relaxed by a learned potential and then loosely by DFT, which in a few left the potential's cell as it was.", "In our tests the cohesive energies of 22 transition metals missed by 0.4 eV per atom on average, and a compound carries its elements' errors in proportion.", "A label such as O1 counts that element's sites, in the structure's order.", "The formation energy is relative to bcc Nb, bcc V and O₂ molecules.", "The relaxed crystal is itself among the listed phases, one from the Materials Project.", "In our tests on thirteen oxides of pentavalent V, the gap in r²SCAN was from 13% narrower than the measured one to 30% wider, and more often wider."], "structure": {"origin_choice": 2, "cell": {"a": 6.763, "c": 4.1}, "sites": [["Nb", "2c", 0.25, 0.25, 0.3038], ["V", "2a", 0.75, 0.25, 0], ["O", "2c", 0.25, 0.25, 0.7348], ["O", "8i", 0.25, 0.5416, 0.2336]], "relaxed_in": "r²SCAN", "before_relaxation": {"source": "a calculated one from the Materials Project", "space_group": "P4/nmm", "origin_choice": 2, "cell": {"a": 6.878, "c": 4.226}, "sites": [["Nb", "2c", 0.25, 0.25, 0.302], ["V", "2a", 0.75, 0.25, 0], ["O", "2c", 0.25, 0.25, 0.7254], ["O", "8i", 0.25, 0.5407, 0.2305]]}}, "values": {"formation_energy_eV_per_atom": -2.71, "energy_above_hull_meV_per_atom": 8, "cohesive_energy_eV_per_atom": 6.33, "band_gap_eV": 2.1, "gap_is_direct": true, "least_direct_gap_eV": 2.1, "density_g_per_cm3": 3.96, "volume_Å3_per_atom": 13.4, "magnetic_order": "none", "dimensions_of_bonding": 3, "is_polar": false, "nearest_neighbours_Å": {"V–O": 1.7, "Nb–O": 1.77}, "neighbours": {"Nb": "6 O (1 at 1.77, 4 at 1.99 and 1 at 2.33 Å) [NbO₆ octahedron, uneven bonds, angles 82 to 98°]", "V": "4 O at 1.70 Å [VO₄ tetrahedron]", "O1": "2 Nb at 1.77 and 2.33 Å (180° apart)", "O2": "1 V at 1.70 Å and 1 Nb at 1.99 Å (V–O–Nb 154°)"}, "shortest_distances_of_other_pairs_Å": {"Nb–V": 3.6}, "lowest_mixture_of_other_formulas": [{"formula": "Nb2O5", "space_group": "C2/c", "share_of_atoms": 0.5, "formation_energy_eV_per_atom": -2.889, "structure_is_from": "the Materials Project"}, {"formula": "V2O5", "space_group": "P4/n", "share_of_atoms": 0.5, "formation_energy_eV_per_atom": -2.478, "structure_is_from": "our own calculations"}], "energy_above_that_mixture_meV_per_atom": -27}, "notes_on_the_results": {"notes": ["Through its 6 O, Nb shares corners with 2 Nb (Nb–O–Nb 180°) and 4 V. Through its 4 O, V shares corners with 4 Nb.", "The strongest bonds, judged by their lengths, form a three-dimensional network, which would be layers without the Nb–O bonds of 2.33 Å or more.", "The crystal lies 8 meV per atom above another structure of this formula, one from the Materials Project in space group P2_1/c. That structure has a formation energy of −2.718 eV per atom and 16.3 Å³ per atom, and is listed with 56 atoms in its primitive cell. On its own mesh of k-points, that structure's gap is 2.4 eV in r²SCAN.", "The V₂O₅ in the mixture lies 12 meV per atom below a measured form, which is in space group Pmmn (COD 2020756).", "No moments survive from a start with parallel spins.", "The band gap is direct, at Γ."]}, "run_times": {"relaxation_and_ground_state": ["r²SCAN single point, 2 runs (14 atoms): 11 s (192 k-points) and 12 s (48 k-points, spin-polarised) on 4 vCPUs.", "r²SCAN relaxation (14 atoms, 48 k-points, 8 steps): 12 s on 4 vCPUs (Intel Xeon).", "r²SCAN single point with band energies, 2 runs (14 atoms, 48 k-points): 6 s (bands at 10 k-points) and 27 s (bands at 53 k-points) on 4 vCPUs (Intel Xeon).", "Together these used 4.5 vCPU-minutes."]}}